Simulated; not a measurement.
{"formula": "InPuCl5", "space_group": "C2/c", "property": "relaxed structure and formation energy", "method": {"name": "r²SCAN+rVV10", "program": "dft", "known_error": "On compounds of Pa to Cm in our tests, with or without rVV10, it missed over 50 measured formation enthalpies by 0.07 to 0.08 eV per atom and 147 volumes by 2.2% on average. Its competing phases and elements may have used any of our builds. Put on one zero, their energies agreed within 0.13 meV per atom in nine of ten, but about one magnetic run in fifty ended in another state."}, "notes": ["DFT took every step of the relaxation. No distortion of lower symmetry was looked for, except any that an order of spins or orbitals brings, so the crystal may be unstable against one.", "The values with spin–orbit coupling rest on a further run, with no atom moved and the spins started along c. All the others leave it out. With Pa to Cm we haven't tested the coupling's effect on the formation energy against measurement, and it can differ much between functionals and between programs.", "The hull is built from a list of measured and predicted phases of these elements, in the same method. Most of those were relaxed by a learned potential and then loosely by DFT, which in a few left the potential's cell as it was.", "In our tests the cohesive energies of Th to Cm missed by up to 1 eV per atom.", "The density takes Pu's mass number as 244.", "A label such as Cl1 counts that element's sites, in the structure's order.", "The formation energy is relative to fcc In, distorted δ-Pu (not its usual form, antiferromagnetic in r²SCAN+rVV10, unlike the real metal) and Cl₂ molecules.", "Our list of phases has no other structure of this formula, so none was compared.", "A partly filled 5f shell has several states in r²SCAN, and a calculation can end in one that is up to 0.1 eV per atom above the lowest, with another gap and another ranking of the magnetic orders.", "The moments on plutonium are the spins alone, without the orbital moment, which opposes the spin and is usually as large or larger. The real moments on plutonium, and their order, may be quite different, or they may vanish.", "Plutonium has no stable isotope, so this crystal is radioactive.", "r²SCAN+rVV10 can choose the wrong magnetic order, or give one to a crystal that really has none."], "caution": "Some of these results are doubtful; see the notes after them.", "structure": {"cell": {"a": 11.335, "b": 7.364, "c": 10.837, "beta": 114.13}, "sites": [["In", "4e", 0, 0.4948, 0.25], ["Pu", "4a", 0, 0, 0], ["Cl", "4e", 0, 0.0422, 0.25], ["Cl", "8f", 0.1102, 0.3116, 1.0269], ["Cl", "8f", 0.2128, 0.1645, 0.6271]], "relaxed_in": "r²SCAN+rVV10", "before_relaxation": {"source": "a guess, made by putting other elements into a known structure and scaling its cell", "space_group": "C2/c", "cell": {"a": 12.606, "b": 8.845, "c": 10.889, "beta": 113.74}, "sites": [["In", "4e", 0, 0.4672, 0.25], ["Pu", "4a", 0, 0, 0], ["Cl", "4e", 0, 0.0695, 0.25], ["Cl", "8f", 0.068, 0.2839, 0.9961], ["Cl", "8f", 0.2153, 0.0897, 0.6167]]}}, "values": {"formation_energy_eV_per_atom": -1.775, "energy_above_hull_meV_per_atom": 226, "cohesive_energy_eV_per_atom": 3.62, "band_gap_eV": 0.49, "gap_is_direct": false, "least_direct_gap_eV": 0.57, "density_g_per_cm3": 4.31, "volume_Å3_per_atom": 29.48, "magnetic_order": "ferromagnetic", "kind_of_order_is_decided_in_this_method": false, "net_moment_μB_per_formula_unit": 4.0, "formation_energy_with_spin_orbit_eV_per_atom": -1.788, "band_gap_with_spin_orbit_eV": 0.55, "dimensions_of_bonding": 3, "is_polar": false, "nearest_neighbours_Å": {"Pu–Cl": 2.54, "In–Cl": 3.09}, "neighbours": {"In": "7 Cl at 3.09 to 3.42 Å [3 more Cl at 4.03 to 4.06 Å]", "Pu": "6 Cl (2 at 2.54, 2 at 2.57 and 2 at 2.73 Å) [PuCl₆ octahedron, angles 84 to 96°]", "Cl1": "2 Pu at 2.73 Å (167° apart) and 1 In at 3.33 Å", "Cl2": "1 Pu at 2.57 Å and 2 In at 3.09 and 3.42 Å", "Cl3": "1 Pu at 2.54 Å and 1 In at 3.19 Å"}, "lowest_mixture_of_other_formulas": [{"formula": "PuCl3", "space_group": "P6_3/m", "share_of_atoms": 0.571, "formation_energy_eV_per_atom": -2.514, "structure_is_from": "the Materials Project"}, {"formula": "InCl3", "space_group": "C2/m", "share_of_atoms": 0.238, "formation_energy_eV_per_atom": -1.461, "structure_is_by_analogy": true}, {"formula": "In7Cl9", "space_group": "Pa-3", "share_of_atoms": 0.191, "formation_energy_eV_per_atom": -1.137, "structure_is_from": "the Materials Project"}], "energy_above_that_mixture_meV_per_atom": 226, "lower_form_from_a_second_start": {"space_group": "P-1", "cell": {"a": 6.379, "b": 7.465, "c": 9.824, "alpha": 68.1, "beta": 72.14, "gamma": 74.49}, "sites": [["In", "2i", 0.4533, 0.4917, 0.2504], ["Pu", "1a", 0, 0, 0], ["Pu", "1b", 0, 0, 0.5], ["Cl", "2i", 0.0445, 0.8094, 0.2975], ["Cl", "2i", 0.139, 0.3066, 0.2696], ["Cl", "2i", 0.2834, 0.6823, 0.9436], ["Cl", "2i", 0.3375, 0.2052, 0.8921], ["Cl", "2i", 0.4184, 0.7738, 0.5118]]}}, "notes_on_the_results": {"notes": ["A second start reached a lower form with another magnetic state, so the kind of order isn't decided.", "The crystal's relaxation moved far from the starting structure.", "Through its 7 Cl, In shares edges with 2 In and 2 Pu, and corners with 4 Pu. Through its 6 Cl, Pu shares edges with 2 In, and corners with 4 In and 2 Pu (Pu–Cl–Pu 167°).", "Started from a learned potential's guess instead, DFT relaxes the crystal into another form, with space group P-1 and 29.06 Å³ per atom, which is 24 meV per atom lower, and which the energy above the hull doesn't count. That form is antiferromagnetic, with moments of up to 4.80 μB within atomic spheres.", "Neighbours in that form: In has 6 Cl (4 at 2.62 to 2.65 and 2 at 3.07 to 3.20 Å) [1 more Cl at 3.81 Å]. Pu1 and Pu2 have 6 Cl at 2.67 to 2.80 Å [PuCl₆ octahedron, angles 80 to 100°]. Cl1 has 2 Pu at 2.76 and 2.80 Å and 1 In at 3.07 Å. Cl2, Cl4 and Cl5 have 1 In at 2.63 to 2.65 Å and 1 Pu at 2.67 to 2.76 Å. Cl3 has 2 In at 2.62 and 3.20 Å and 1 Pu at 2.70 Å.", "The other values and the later notes are of the crystal, and not of that form.", "The magnetic order is undecided, since the lowest states are too close to rank with confidence.", "The band gap is indirect, from the zone-boundary point k = (1, 0, 0) to the zone-boundary point k = (0.5, 0.5, 0). Both edges of the gap belong to the majority spin. The least direct gap within one spin lies at a point near k = (0, 0.53, 0). r²SCAN puts the filled 5f levels of plutonium too high and the empty ones too low, so the real gap may be much wider than r²SCAN's, as it was by 1.5 to 2 eV in our tests of three dioxides. Here k is in the reciprocal axes of the conventional cell.", "Spin–orbit coupling changes the gap by at most a third, and on average narrows the direct gaps by under a third of the least one, so the bands are taken not to be inverted by it."]}, "run_times": {"relaxation_and_ground_state": ["The learned potential PET-OMat, first guess at the structure, which DFT may not use (14 atoms): 11 s on 4 vCPUs (Intel Xeon).", "r²SCAN+rVV10 single point, 2 runs (14 atoms, 18 k-points, spin-polarised): 5.2 to 11 min each on 4 vCPUs (Intel Xeon).", "r²SCAN+rVV10 single point, 48 runs (spin-polarised): from 27 s (14 atoms, 48 k-points, light settings) to 12 min (28 atoms, 48 k-points) on 16 vCPUs, summing to 2.0 h.", "r²SCAN+rVV10 single point (56 atoms, 32 k-points, spin-polarised): 46 min on 32 vCPUs (Intel Xeon).", "r²SCAN+rVV10 relaxation, 15 runs (spin-polarised): from 78 s (14 atoms, 30 k-points, 2 steps) to 32 min (28 atoms, 60 k-points, 15 steps) on 16 vCPUs, summing to 3.2 h.", "r²SCAN+rVV10 relaxation, 2 runs (28 atoms, spin-polarised): 36 min (60 k-points, 10 steps) and 80 min (24 k-points, 20 steps) on 32 vCPUs (Intel Xeon).", "r²SCAN+rVV10 relaxation, with its SCF unconverged, 4 runs (spin-polarised): from 6.8 min (14 atoms, 18 k-points, 4 steps) to 18 min (56 atoms, 12 k-points) on 16 vCPUs (Intel Xeon), summing to 42 min.", "r²SCAN+rVV10 relaxation, unfinished (56 atoms, 12 k-points, spin-polarised): 5.0 h on 32 vCPUs (Intel Xeon).", "r²SCAN+rVV10 single point, with its SCF unconverged (56 atoms, 32 k-points, spin-polarised): 40 min on 16 vCPUs (Intel Xeon).", "r²SCAN+rVV10 single point with band energies, 4 runs (14 atoms, spin-polarised): from 86 s (128 k-points, bands at 9 k-points) to 3.5 min (128 k-points, bands at 47 k-points) on 16 vCPUs (Intel Xeon), summing to 9.2 min.", "r²SCAN+rVV10+SOC single point with band energies, 2 runs (14 atoms, 30 k-points): 5.7 min (bands at 20 k-points) and 18 min (with a search for the band edges over many further k-points) on 16 vCPUs (Intel Xeon).", "Together these used 362 vCPU-hours."]}}